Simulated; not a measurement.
{"material": "GdB₂ on AlN(0001)", "family": "contacts to nitride semiconductors", "design": {"semiconductor": "AlN", "face": "(0001)", "contact": "GdB2"}, "name": "GdB₂ on AlN(0001)", "semiconductor": "AlN", "semiconductor_face": "(0001)", "contact": "GdB2", "contact_structure": "relaxed from COD 1510702", "contact_space_group": "P6/mmm", "spin": "none, so any magnetic order is left out", "terminating_element": null, "segregated_element": null, "method": "Periodic cells of alternating semiconductor and contact, each with two interfaces and its own orientation of the contact, which takes the strain. The learned potential PET-MAD chose each cell's endings and arrangement. Our DFT code then relaxed all but the semiconductor's middle in r²SCAN (PAW, 480 eV). A barrier joins r²SCAN's Fermi level to the bulk's HSE06 band edges through the electrostatic potential in that middle, with spin–orbit coupling in the valence edge. It is the named face's, and the interface energy is the mean of that face's and the opposite one's. The interface energy is against the bulk semiconductor and the strained contact, whose strain energy is the learned potential's, at the chemical potentials given, which are in the middle of any range that is left free, and against the pure element for any added atoms. That with no reservoir has each cell at the potentials that favour it least, of those that the two crystals allow. A relaxation has settled once its forces are under 0.12 eV/Å and the next step promises under 0.03 eV, or once they are under 0.35 eV/Å and two steps have gained under 0.03 eV.", "check_against_measurements": {"summary": "This method failed its comparison with measurements on such contacts. Against published electron barriers of 13 contacts on GaN and AlN, it was 1.16 eV off (root mean square), though studies of n-type and p-type layers differ by more than that among themselves. Within one study, the difference between two contacts was 1.00 eV off, which is worse than the 0.42 eV of predicting none. AlGaN₂, BN, most compounds and interface energies are unchecked. That comparison came before the search was made to favour stoichiometric faces, and a rerun of most of its cases was still worse than predicting none. The calculated gaps of GaN and AlN are 3.15 and 5.61 eV, against a measured 3.43 (Liu et al., MRS Proceedings) and 6.02 (Physical Review B 82, 075208, 2010). So these values are this method's, and aren't known to be a real contact's.", "properties": {}}, "known_limit": "Where our DFT code holds a lanthanide's 4f shell in the core, it uses pslibrary's PAW files with an added f projector. That projector was set by agreement with VASP, so a repeat in VASP isn't wholly independent.", "notes": ["on this polar face the barrier is rough, as the potential's slope in the semiconductor's middle is followed in a straight line to the face", "the 4f electrons of Gd are held in the core, as for a trivalent atom", "every interface is clean and at 0 K; the search lets the outer 3 to 4 Å of each crystal mix, which for a reactive metal can take up most or all of the contact, as that may be only 11 Å thick", "the search is short and can miss the lowest arrangement, and the barriers have no image lowering or band bending", "the k-mesh is shifted to leave out the zone's centre, so states at a band's very edge aren't sampled; a negative barrier means that the Fermi level lies in the band, and its size is rough", "VASP supplied the band edges' small steps from the k-mesh to the true extrema, and the spin–orbit shift", "the learned potential was given Y in place of Gd", "in choosing the cells, any more or less N than a stoichiometric face has was priced at whichever end of the semiconductor's range of chemical potentials favours it least", "the search could add or remove outer atoms, so the element that meets the contact needn't be the one that usually ends this face"], "electron_barrier_eV": 2.66, "hole_barrier_eV": 2.95, "hse06_band_gap_eV": 5.61, "interface_energy_J_per_m2": 1.65, "interface_energy_with_no_reservoir_J_per_m2": 1.98, "values_are": "means over the cells", "cells_without_a_result": 0, "barrier_standard_error_eV": 0.19, "barrier_standard_error_is": "from the 0.27 eV by which such a contact's cells usually scatter", "chemical_potentials_against_the_elements_eV": {"Al": -1.63, "N": -1.63, "Gd": -0.86, "B": -0.43}, "cells": [{"contact_face": "(10-10)", "contact_strains_percent": [4.7, -2.4], "area_angstrom2": 66.8, "formula": "Al72B45Gd26N72", "electron_barrier_eV": 2.78, "hole_barrier_eV": 2.83, "interface_energy_J_per_m2": 1.56, "rough_electron_barrier_at_the_opposite_face_eV": 2.26, "k_mesh": [6, 2, 1], "largest_force_eV_per_angstrom": 0.062, "relaxation_settled": true, "thickest_mixed_layer_angstrom": 0.0, "contact_atoms": 71, "contact_atoms_over_3.6_angstrom_from_the_semiconductors": 55, "structure_from_the_learned_potential": {"lattice_angstrom": [[0.0, 5.38, 0.0], [-12.424, 0.0, 0.0], [4.881, 2.543, 37.14]], "species": ["Gd", "Gd", "Gd", "Gd", "Gd", "B", "B", "B", "B", "B", "B", "B", "B", "B", "B", "Gd", "Gd", "Gd", "Gd", "Gd", "Gd", "N", "N", "N", "N", "N", "N", "N", "N", "Al", "Al", "Al", "Al", "Al", "Al", "Al", "Al", "N", "N", "N", "N", "N", "N", "N", "N", "Al", "Al", "Al", "Al", "Al", "Al", "Al", "Al", "N", "N", "N", "N", "N", "N", "N", "N", "Al", "Al", "Al", "Al", "Al", "Al", "Al", "Al", "N", "N", "N", "N", "N", "N", "N", "N", "Al", "Al", "Al", "Al", "Al", "Al", "Al", "Al", "N", "N", "N", "N", "N", "N", "N", "N", "Al", "Al", "Al", "Al", "Al", "Al", "Al", "Al", "N", "N", "N", "N", "N", "N", "N", "N", "Al", "Al", "Al", "Al", "Al", "Al", "Al", "Al", "N", "N", "N", "N", "N", "N", "N", "N", "Al", "Al", "Al", "Al", "Al", "Al", "Al", "Al", "N", "N", "N", "N", "N", "N", "N", "N", "Al", "Al", "Al", "Al", "Al", "Al", "Al", "Al", "N", "N", "N", "N", "N", "N", "N", "N", "Al", "Al", "Al", "Al", "Al", "Al", "Al", "Al", "B", "B", "B", "B", "B", "Gd", "Gd", "Gd", "Gd", "Gd", "B", "B", "B", "B", "B", "B", "B", "B", "B", "B", "Gd", "Gd", "Gd", "Gd", "Gd", "B", "B", "B", "B", "B", "B", "B", "B", "B", "B", "Gd", "Gd", "Gd", "Gd", "Gd", "B", "B", "B", "B", "B", "B", "B", "B", "B", "B"], "cartesian_positions_angstrom": [[-6.891, 5.015, -15.522], [-4.43, 1.897, -15.512], [-9.358, 2.755, -15.502], [-1.945, 4.029, -15.419], [-11.845, 0.612, -15.403], [-11.84, 3.332, -14.683], [-1.966, 1.293, -14.685], [-9.316, 0.074, -14.618], [-4.471, 4.569, -14.612], [-6.883, 2.325, -14.584], [-0.695, 2.299, -13.91], [-3.278, 0.268, -13.837], [-10.514, 4.367, -13.81], [-5.677, 3.46, -13.764], [-8.096, 1.218, -13.757], [-5.656, 0.89, -12.492], [-8.05, 3.684, -12.467], [-10.219, 1.004, -12.28], [-3.491, 3.541, -12.284], [-12.149, 3.628, -12.117], [-1.616, 0.873, -12.112], [-1.568, 2.604, -10.385], [-0.013, 5.315, -10.384], [-10.876, 2.657, -10.359], [-3.1, 5.303, -10.354], [-4.641, 2.683, -10.354], [-9.319, 0.048, -10.345], [-6.214, 0.074, -10.333], [-7.769, 2.794, -10.297], [-4.708, 4.493, -9.679], [-6.232, 1.871, -9.674], [-3.163, 1.733, -9.653], [-10.811, 4.477, -9.655], [-12.405, 1.727, -9.652], [-1.582, 4.392, -9.647], [-9.264, 1.851, -9.64], [-7.746, 4.58, -9.643], [-4.666, 4.484, -7.796], [-10.866, 4.478, -7.794], [0.001, 1.769, -7.794], [-3.108, 1.771, -7.79], [-1.55, 4.45, -7.79], [-6.214, 1.817, -7.787], [-9.315, 1.809, -7.774], [-7.765, 4.518, -7.768], [-4.661, 2.693, -7.168], [-3.11, 5.36, -7.168], [-6.208, 0.024, -7.164], [-7.759, 2.716, -7.162], [-0.001, 5.357, -7.162], [-1.557, 2.661, -7.161], [-10.872, 2.685, -7.161], [-9.317, 0.015, -7.155], [-9.322, 0.004, -5.279], [-10.875, 2.688, -5.284], [-6.208, 5.386, -5.282], [-7.765, 2.697, -5.281], [-3.104, 5.372, -5.288], [-4.655, 2.69, -5.286], [-0.002, -0.007, -5.286], [-1.553, 2.68, -5.285], [-10.871, 4.481, -4.667], [-0.0, 1.787, -4.668], [-7.763, 4.489, -4.67], [-9.316, 1.797, -4.669], [-4.66, 4.483, -4.67], [-6.212, 1.798, -4.67], [-1.555, 4.475, -4.67], [-3.108, 1.787, -4.67], [-10.871, 4.483, -2.781], [0.0, 1.793, -2.781], [-7.765, 4.483, -2.781], [-9.318, 1.793, -2.781], [-4.659, 4.483, -2.781], [-6.212, 1.793, -2.781], [-1.553, 4.483, -2.781], [-3.106, 1.793, -2.781], [-9.318, 0.0, -2.193], [-10.871, 2.69, -2.193], [-6.212, 5.38, -2.193], [-7.765, 2.69, -2.193], [-3.106, 5.38, -2.193], [-4.659, 2.69, -2.193], [0.0, 0.0, -2.193], [-1.553, 2.69, -2.193], [-9.318, 0.0, -0.294], [-10.871, 2.69, -0.294], [-6.212, 5.38, -0.294], [-7.765, 2.69, -0.294], [-3.106, 5.38, -0.294], [-4.659, 2.69, -0.294], [0.0, 0.0, -0.294], [-1.553, 2.69, -0.294], [-10.871, 4.483, 0.294], [0.0, 1.793, 0.294], [-7.765, 4.483, 0.294], [-9.318, 1.793, 0.294], [-4.659, 4.483, 0.294], [-6.212, 1.793, 0.294], [-1.553, 4.483, 0.294], [-3.106, 1.793, 0.294], [-10.871, 4.483, 2.193], [0.0, 1.793, 2.193], [-7.765, 4.483, 2.193], [-9.318, 1.793, 2.193], [-4.659, 4.483, 2.193], [-6.212, 1.793, 2.193], [-1.553, 4.483, 2.193], [-3.106, 1.793, 2.193], [-9.318, 0.0, 2.781], [-10.871, 2.69, 2.781], [-6.212, 5.38, 2.781], [-7.765, 2.69, 2.781], [-3.106, 5.38, 2.781], [-4.659, 2.69, 2.781], [0.0, 0.0, 2.781], [-1.553, 2.69, 2.781], [-9.301, -0.006, 4.686], [-10.863, 2.678, 4.681], [-6.217, 5.377, 4.692], [-7.761, 2.689, 4.693], [-3.113, 5.389, 4.684], [-4.667, 2.695, 4.711], [-0.002, -0.004, 4.681], [-1.559, 2.699, 4.671], [-10.858, 4.479, 5.233], [-0.011, 1.798, 5.234], [-7.756, 4.473, 5.296], [-9.304, 1.784, 5.269], [-4.664, 4.501, 5.281], [-6.223, 1.781, 5.286], [-1.566, 4.488, 5.256], [-3.1, 1.802, 5.265], [-10.853, 4.468, 7.119], [-0.028, 1.799, 7.125], [-3.082, 1.824, 7.175], [-1.573, 4.504, 7.166], [-9.304, 1.775, 7.185], [-4.654, 4.523, 7.203], [-6.227, 1.764, 7.206], [-7.755, 4.458, 7.235], [-10.889, 2.67, 7.666], [-12.404, 5.375, 7.657], [-4.666, 2.7, 7.69], [-9.328, 5.359, 7.76], [-3.099, 0.052, 7.775], [-1.536, 2.73, 7.762], [-7.761, 2.662, 7.822], [-6.215, 5.362, 7.845], [-12.354, 5.341, 9.515], [-4.672, 2.709, 9.54], [-10.951, 2.616, 9.535], [-9.377, 5.346, 9.68], [-3.088, 0.144, 9.744], [-1.501, 2.806, 9.734], [-7.776, 2.622, 9.781], [-6.196, 5.313, 9.831], [-9.433, 1.801, 10.212], [-10.899, 4.336, 10.212], [-0.021, 1.675, 10.218], [-4.545, 4.414, 10.256], [-3.124, 2.024, 10.275], [-1.479, 4.672, 10.275], [-6.102, 1.791, 10.362], [-7.862, 4.452, 10.399], [-0.742, 0.525, 12.2], [-3.877, 3.166, 12.353], [-10.059, 3.297, 12.39], [-5.344, 2.067, 12.478], [-8.527, 4.399, 12.529], [-3.175, 0.562, 12.825], [-5.988, 4.609, 12.904], [-7.938, 1.951, 12.897], [-0.774, 3.177, 12.882], [-10.719, 0.381, 12.964], [-0.758, 0.523, 13.948], [-10.598, 2.857, 14.066], [-3.362, 3.622, 14.064], [-5.639, 1.651, 14.156], [-8.296, 4.859, 14.171], [-2.021, 4.764, 14.916], [-11.929, 1.716, 14.925], [-6.974, 0.559, 15.026], [-9.486, 3.868, 15.102], [-4.488, 2.651, 15.098], [-2.018, 2.126, 15.846], [-11.948, 4.353, 15.869], [-6.982, 3.248, 15.911], [-4.494, -0.03, 15.913], [-9.456, 1.156, 15.935], [-2.008, 4.822, 16.826], [-11.956, 1.674, 16.832], [-6.975, 0.557, 16.907], [-4.488, 2.679, 16.918], [-9.473, 3.82, 16.928], [-3.247, 3.76, 17.811], [-0.768, 0.563, 17.764], [-8.222, 4.874, 17.852], [-5.741, 1.615, 17.844], [-10.716, 2.74, 17.821], [-3.253, 1.074, 18.749], [-0.77, 3.262, 18.736], [-8.226, 2.189, 18.806], [-5.745, 4.291, 18.789], [-10.705, 0.059, 18.77], [-3.237, 3.77, 19.705], [-0.777, 0.572, 19.686], [-8.227, 4.869, 19.731], [-5.723, 1.602, 19.725], [-10.736, 2.737, 19.708], [-4.48, 2.659, 20.642], [-2.008, 4.862, 20.617], [-9.489, 3.823, 20.643], [-6.971, 0.524, 20.66], [-11.968, 1.678, 20.614]]}, "structure_relaxed_in_r2scan": {"lattice_angstrom": [[0.0, 5.38, 0.0], [-12.424, 0.0, 0.0], [4.869, 2.496, 37.252]], "species": ["Gd", "Gd", "Gd", "Gd", "Gd", "B", "B", "B", "B", "B", "B", "B", "B", "B", "B", "Gd", "Gd", "Gd", "Gd", "Gd", "Gd", "N", "N", "N", "N", "N", "N", "N", "N", "Al", "Al", "Al", "Al", "Al", "Al", "Al", "Al", "N", "N", "N", "N", "N", "N", "N", "N", "Al", "Al", "Al", "Al", "Al", "Al", "Al", "Al", "N", "N", "N", "N", "N", "N", "N", "N", "Al", "Al", "Al", "Al", "Al", "Al", "Al", "Al", "N", "N", "N", "N", "N", "N", "N", "N", "Al", "Al", "Al", "Al", "Al", "Al", "Al", "Al", "N", "N", "N", "N", "N", "N", "N", "N", "Al", "Al", "Al", "Al", "Al", "Al", "Al", "Al", "N", "N", "N", "N", "N", "N", "N", "N", "Al", "Al", "Al", "Al", "Al", "Al", "Al", "Al", "N", "N", "N", "N", "N", "N", "N", "N", "Al", "Al", "Al", "Al", "Al", "Al", "Al", "Al", "N", "N", "N", "N", "N", "N", "N", "N", "Al", "Al", "Al", "Al", "Al", "Al", "Al", "Al", "N", "N", "N", "N", "N", "N", "N", "N", "Al", "Al", "Al", "Al", "Al", "Al", "Al", "Al", "B", "B", "B", "B", "B", "Gd", "Gd", "Gd", "Gd", "Gd", "B", "B", "B", "B", "B", "B", "B", "B", "B", "B", "Gd", "Gd", "Gd", "Gd", "Gd", "B", "B", "B", "B", "B", "B", "B", "B", "B", "B", "Gd", "Gd", "Gd", "Gd", "Gd", "B", "B", "B", "B", "B", "B", "B", "B", "B", "B"], "cartesian_positions_angstrom": [[-6.876, 5.048, -15.548], [-4.41, 1.92, -15.562], [-9.353, 2.815, -15.552], [-1.922, 4.016, -15.499], [-11.839, 0.69, -15.478], [-11.829, 3.392, -14.742], [-1.95, 1.308, -14.742], [-9.324, 0.147, -14.695], [-4.429, 4.571, -14.691], [-6.874, 2.359, -14.66], [-0.679, 2.34, -13.978], [-3.248, 0.265, -13.93], [-10.532, 4.455, -13.906], [-5.66, 3.483, -13.824], [-8.079, 1.275, -13.837], [-5.624, 0.9, -12.508], [-8.002, 3.705, -12.487], [-10.172, 1.046, -12.335], [-3.431, 3.52, -12.359], [-12.117, 3.66, -12.159], [-1.572, 0.883, -12.181], [-1.566, 2.619, -10.349], [-0.013, 5.327, -10.325], [-10.875, 2.667, -10.302], [-3.102, 5.313, -10.314], [-4.646, 2.676, -10.312], [-9.31, 0.047, -10.3], [-6.212, 0.064, -10.288], [-7.763, 2.785, -10.258], [-4.698, 4.482, -9.691], [-6.227, 1.86, -9.671], [-3.152, 1.736, -9.67], [-10.815, 4.488, -9.655], [-12.41, 1.742, -9.66], [-1.58, 4.405, -9.662], [-9.266, 1.848, -9.642], [-7.744, 4.573, -9.638], [-4.667, 4.48, -7.777], [-10.866, 4.481, -7.766], [-0.001, 1.774, -7.772], [-3.107, 1.772, -7.772], [-1.552, 4.452, -7.772], [-6.215, 1.812, -7.76], [-9.315, 1.807, -7.75], [-7.766, 4.512, -7.742], [-4.659, 2.691, -7.182], [-3.111, 5.36, -7.184], [-6.206, 0.018, -7.174], [-7.759, 2.712, -7.169], [-0.004, 5.36, -7.175], [-1.559, 2.664, -7.173], [-10.873, 2.686, -7.172], [-9.317, 0.014, -7.161], [-9.323, 0.004, -5.266], [-10.876, 2.689, -5.274], [-6.208, 5.384, -5.271], [-7.765, 2.696, -5.268], [-3.104, 5.373, -5.28], [-4.655, 2.689, -5.277], [-0.003, -0.006, -5.278], [-1.553, 2.681, -5.276], [-10.872, 4.482, -4.678], [-0.002, 1.788, -4.679], [-7.763, 4.489, -4.68], [-9.318, 1.798, -4.679], [-4.659, 4.481, -4.682], [-6.21, 1.797, -4.682], [-1.555, 4.476, -4.681], [-3.108, 1.787, -4.682], [-10.871, 4.483, -2.781], [0.0, 1.793, -2.781], [-7.765, 4.483, -2.781], [-9.318, 1.793, -2.781], [-4.659, 4.483, -2.781], [-6.212, 1.793, -2.781], [-1.553, 4.483, -2.781], [-3.106, 1.793, -2.781], [-9.318, 0.0, -2.193], [-10.871, 2.69, -2.193], [-6.212, 5.38, -2.193], [-7.765, 2.69, -2.193], [-3.106, 5.38, -2.193], [-4.659, 2.69, -2.193], [0.0, 0.0, -2.193], [-1.553, 2.69, -2.193], [-9.318, 0.0, -0.294], [-10.871, 2.69, -0.294], [-6.212, 5.38, -0.294], [-7.765, 2.69, -0.294], [-3.106, 5.38, -0.294], [-4.659, 2.69, -0.294], [0.0, 0.0, -0.294], [-1.553, 2.69, -0.294], [-10.871, 4.483, 0.294], [0.0, 1.793, 0.294], [-7.765, 4.483, 0.294], [-9.318, 1.793, 0.294], [-4.659, 4.483, 0.294], [-6.212, 1.793, 0.294], [-1.553, 4.483, 0.294], [-3.106, 1.793, 0.294], [-10.871, 4.483, 2.193], [0.0, 1.793, 2.193], [-7.765, 4.483, 2.193], [-9.318, 1.793, 2.193], [-4.659, 4.483, 2.193], [-6.212, 1.793, 2.193], [-1.553, 4.483, 2.193], [-3.106, 1.793, 2.193], [-9.318, 0.0, 2.781], [-10.871, 2.69, 2.781], [-6.212, 5.38, 2.781], [-7.765, 2.69, 2.781], [-3.106, 5.38, 2.781], [-4.659, 2.69, 2.781], [0.0, 0.0, 2.781], [-1.553, 2.69, 2.781], [-9.303, -0.006, 4.678], [-10.864, 2.678, 4.671], [-6.215, 5.377, 4.682], [-7.76, 2.688, 4.683], [-3.111, 5.39, 4.677], [-4.664, 2.695, 4.699], [-0.003, -0.002, 4.674], [-1.557, 2.7, 4.665], [-10.862, 4.477, 5.238], [-0.01, 1.799, 5.244], [-7.755, 4.473, 5.296], [-9.305, 1.785, 5.272], [-4.661, 4.5, 5.284], [-6.22, 1.781, 5.288], [-1.566, 4.488, 5.264], [-3.098, 1.803, 5.273], [-10.861, 4.464, 7.115], [-0.023, 1.802, 7.127], [-3.08, 1.824, 7.171], [-1.574, 4.504, 7.161], [-9.306, 1.772, 7.173], [-4.654, 4.517, 7.19], [-6.221, 1.764, 7.194], [-7.753, 4.456, 7.215], [-10.884, 2.668, 7.694], [-12.409, 5.378, 7.675], [-4.662, 2.699, 7.711], [-9.329, 5.352, 7.758], [-3.102, 0.05, 7.785], [-1.533, 2.732, 7.783], [-7.759, 2.659, 7.824], [-6.214, 5.36, 7.85], [-12.37, 5.352, 9.524], [-4.664, 2.71, 9.551], [-10.926, 2.613, 9.563], [-9.373, 5.33, 9.655], [-3.093, 0.139, 9.728], [-1.497, 2.808, 9.733], [-7.769, 2.62, 9.759], [-6.204, 5.316, 9.815], [-9.402, 1.769, 10.228], [-10.906, 4.352, 10.217], [-0.014, 1.684, 10.253], [-4.553, 4.428, 10.266], [-3.108, 2.008, 10.283], [-1.494, 4.677, 10.296], [-6.11, 1.79, 10.368], [-7.855, 4.445, 10.381], [-0.768, 0.543, 12.238], [-3.882, 3.2, 12.369], [-10.117, 3.312, 12.408], [-5.374, 2.08, 12.49], [-8.558, 4.416, 12.508], [-3.199, 0.573, 12.896], [-6.018, 4.66, 12.928], [-7.993, 1.976, 12.99], [-0.771, 3.176, 12.913], [-10.734, 0.407, 13.001], [-0.781, 0.528, 13.992], [-10.615, 2.859, 14.101], [-3.374, 3.604, 14.091], [-5.644, 1.678, 14.176], [-8.293, 4.81, 14.182], [-2.015, 4.771, 14.955], [-11.941, 1.699, 14.972], [-6.978, 0.55, 15.074], [-9.478, 3.837, 15.123], [-4.479, 2.639, 15.128], [-2.01, 2.123, 15.906], [-11.956, 4.35, 15.91], [-6.976, 3.233, 15.96], [-4.487, -0.045, 15.952], [-9.467, 1.143, 15.972], [-2.005, 4.815, 16.896], [-11.959, 1.665, 16.898], [-6.976, 0.548, 16.957], [-4.488, 2.676, 16.959], [-9.471, 3.802, 16.963], [-3.243, 3.762, 17.862], [-0.767, 0.555, 17.816], [-8.209, 4.864, 17.89], [-5.749, 1.604, 17.885], [-10.714, 2.722, 17.864], [-3.254, 1.063, 18.808], [-0.767, 3.255, 18.814], [-8.234, 2.183, 18.872], [-5.726, 4.274, 18.835], [-10.7, 0.038, 18.812], [-3.239, 3.761, 19.759], [-0.769, 0.561, 19.743], [-8.218, 4.861, 19.773], [-5.722, 1.596, 19.772], [-10.732, 2.721, 19.757], [-4.478, 2.656, 20.681], [-2.001, 4.85, 20.68], [-9.48, 3.802, 20.689], [-6.97, 0.524, 20.702], [-11.96, 1.657, 20.66]]}}, {"contact_face": "(10-10)", "contact_strains_percent": [6.6, -4.0], "area_angstrom2": 66.8, "formula": "Al72B44Gd25N72", "electron_barrier_eV": 2.55, "hole_barrier_eV": 3.06, "interface_energy_J_per_m2": 1.74, "rough_electron_barrier_at_the_opposite_face_eV": 2.95, "k_mesh": [4, 4, 1], "largest_force_eV_per_angstrom": 0.075, "relaxation_settled": true, "thickest_mixed_layer_angstrom": 0.0, "contact_atoms": 69, "contact_atoms_over_3.6_angstrom_from_the_semiconductors": 53, "structure_from_the_learned_potential": {"lattice_angstrom": [[-1.553, 8.069, 0.0], [-7.765, -2.69, 0.0], [1.584, -3.618, 36.97]], "species": ["Gd", "Gd", "Gd", "Gd", "Gd", "B", "B", "B", "B", "B", "B", "B", "B", "B", "B", "Gd", "Gd", "Gd", "Gd", "Gd", "N", "N", "N", "N", "N", "N", "N", "N", "Al", "Al", "Al", "Al", "Al", "Al", "Al", "Al", "N", "N", "N", "N", "N", "N", "N", "N", "Al", "Al", "Al", "Al", "Al", "Al", "Al", "Al", "N", "N", "N", "N", "N", "N", "N", "N", "Al", "Al", "Al", "Al", "Al", "Al", "Al", "Al", "N", "N", "N", "N", "N", "N", "N", "N", "Al", "Al", "Al", "Al", "Al", "Al", "Al", "Al", "N", "N", "N", "N", "N", "N", "N", "N", "Al", "Al", "Al", "Al", "Al", "Al", "Al", "Al", "N", "N", "N", "N", "N", "N", "N", "N", "Al", "Al", "Al", "Al", "Al", "Al", "Al", "Al", "N", "N", "N", "N", "N", "N", "N", "N", "Al", "Al", "Al", "Al", "Al", "Al", "Al", "Al", "N", "N", "N", "N", "N", "N", "N", "N", "Al", "Al", "Al", "Al", "Al", "Al", "Al", "Al", "N", "N", "N", "N", "N", "N", "N", "N", "Al", "Al", "Al", "Al", "Al", "Al", "Al", "Al", "B", "B", "B", "B", "Gd", "Gd", "Gd", "Gd", "Gd", "B", "B", "B", "B", "B", "B", "B", "B", "B", "B", "Gd", "Gd", "Gd", "Gd", "Gd", "B", "B", "B", "B", "B", "B", "B", "B", "B", "B", "Gd", "Gd", "Gd", "Gd", "Gd", "B", "B", "B", "B", "B", "B", "B", "B", "B", "B"], "cartesian_positions_angstrom": [[-4.211, 2.559, -15.336], [-6.387, 5.246, -15.333], [-2.044, -0.141, -15.328], [-1.42, 5.232, -15.324], [-7.005, -0.142, -15.321], [-8.885, 5.228, -14.417], [-1.736, 2.544, -14.398], [-6.709, 2.538, -14.39], [-3.911, 5.24, -14.358], [-4.533, -0.149, -14.34], [-5.598, 1.246, -13.624], [-7.779, 3.924, -13.621], [-4.982, 6.598, -13.62], [-0.638, 1.21, -13.61], [-2.812, 3.898, -13.606], [-5.387, 3.848, -12.296], [-3.134, 1.235, -12.286], [-2.431, 6.541, -12.249], [-6.024, -1.643, -12.212], [-8.084, 1.064, -12.194], [-6.241, -0.082, -10.39], [-6.216, 5.346, -10.389], [-9.309, 5.314, -10.382], [-7.772, 2.585, -10.36], [-1.569, 2.702, -10.329], [-4.627, 2.727, -10.316], [-3.115, 5.466, -10.241], [-3.091, 0.095, -10.224], [-6.175, 1.739, -9.74], [-7.765, 4.395, -9.741], [-7.81, -0.957, -9.708], [-4.618, -0.893, -9.697], [-1.604, 4.49, -9.638], [-4.628, 4.54, -9.622], [-3.126, 7.241, -9.577], [-3.097, 1.881, -9.557], [-6.199, 1.776, -7.822], [-7.761, 4.463, -7.82], [-4.656, -0.904, -7.802], [-7.772, -0.914, -7.801], [-1.56, 4.479, -7.757], [-4.663, 4.493, -7.753], [-3.107, 7.191, -7.718], [-3.108, 1.818, -7.707], [-6.216, -0.01, -7.201], [-7.753, 2.677, -7.196], [-6.229, 5.377, -7.18], [-9.297, 5.373, -7.167], [-4.68, 2.696, -7.155], [-3.12, 0.008, -7.15], [-3.104, 5.386, -7.148], [-1.536, 2.691, -7.146], [-6.213, -0.002, -5.298], [-7.76, 2.687, -5.294], [-3.113, -0.001, -5.267], [-4.668, 2.692, -5.271], [-6.218, 5.381, -5.287], [0.009, -0.002, -5.277], [-1.545, 2.688, -5.265], [-3.106, 5.378, -5.265], [-7.759, -0.9, -4.674], [-1.548, 4.484, -4.675], [-4.665, -0.898, -4.676], [-6.215, 1.788, -4.677], [-7.762, 4.477, -4.676], [-3.105, 7.175, -4.676], [-3.109, 1.796, -4.675], [-4.664, 4.485, -4.674], [-7.765, -0.897, -2.781], [-1.553, 4.483, -2.781], [-4.659, -0.897, -2.781], [-6.212, 1.793, -2.781], [-7.765, 4.483, -2.781], [-3.106, 7.173, -2.781], [-3.106, 1.793, -2.781], [-4.659, 4.483, -2.781], [-6.212, 0.0, -2.193], [-7.765, 2.69, -2.193], [-3.106, 0.0, -2.193], [-4.659, 2.69, -2.193], [-6.212, 5.38, -2.193], [0.0, 0.0, -2.193], [-1.553, 2.69, -2.193], [-3.106, 5.38, -2.193], [-6.212, 0.0, -0.294], [-7.765, 2.69, -0.294], [-3.106, 0.0, -0.294], [-4.659, 2.69, -0.294], [-6.212, 5.38, -0.294], [0.0, 0.0, -0.294], [-1.553, 2.69, -0.294], [-3.106, 5.38, -0.294], [-7.765, -0.897, 0.294], [-1.553, 4.483, 0.294], [-4.659, -0.897, 0.294], [-6.212, 1.793, 0.294], [-7.765, 4.483, 0.294], [-3.106, 7.173, 0.294], [-3.106, 1.793, 0.294], [-4.659, 4.483, 0.294], [-7.765, -0.897, 2.193], [-1.553, 4.483, 2.193], [-4.659, -0.897, 2.193], [-6.212, 1.793, 2.193], [-7.765, 4.483, 2.193], [-3.106, 7.173, 2.193], [-3.106, 1.793, 2.193], [-4.659, 4.483, 2.193], [-6.212, 0.0, 2.781], [-7.765, 2.69, 2.781], [-3.106, 0.0, 2.781], [-4.659, 2.69, 2.781], [-6.212, 5.38, 2.781], [0.0, 0.0, 2.781], [-1.553, 2.69, 2.781], [-3.106, 5.38, 2.781], [-6.206, -0.014, 4.692], [-7.776, 2.692, 4.687], [-3.099, 0.006, 4.69], [-4.646, 2.699, 4.69], [-6.206, 5.373, 4.684], [-0.006, -0.009, 4.689], [-1.563, 2.696, 4.682], [-3.114, 5.388, 4.697], [-7.786, -0.903, 5.241], [-1.571, 4.484, 5.269], [-4.634, -0.91, 5.258], [-6.206, 1.799, 5.217], [-7.761, 4.49, 5.26], [-3.113, 7.175, 5.292], [-3.101, 1.792, 5.283], [-4.657, 4.49, 5.287], [-6.201, 1.792, 7.092], [-7.801, -0.904, 7.134], [-4.619, -0.922, 7.17], [-7.749, 4.492, 7.175], [-1.583, 4.489, 7.19], [-3.096, 1.798, 7.214], [-4.657, 4.495, 7.226], [-3.12, 7.186, 7.228], [-6.212, -0.017, 7.582], [-7.75, 2.671, 7.667], [-4.677, 2.68, 7.728], [-9.307, 5.385, 7.74], [-1.544, 2.705, 7.788], [-6.213, 5.377, 7.799], [-3.113, 5.406, 7.815], [-3.12, 0.019, 7.824], [-6.222, -0.066, 9.408], [-7.712, 2.608, 9.531], [-4.721, 2.662, 9.623], [-9.262, 5.374, 9.649], [-1.5, 2.747, 9.764], [-3.129, 5.461, 9.805], [-3.167, 0.073, 9.822], [-6.23, 5.356, 9.832], [-6.228, 1.616, 10.149], [-7.667, -0.896, 10.211], [-7.797, 4.308, 10.247], [-4.795, -0.844, 10.279], [-1.498, 4.606, 10.319], [-4.627, 4.398, 10.297], [-3.128, 1.95, 10.364], [-3.084, 7.334, 10.372], [-6.152, 0.217, 12.116], [-8.522, 3.251, 12.255], [-3.474, 2.97, 12.324], [-1.172, -0.018, 12.428], [-0.943, 2.93, 12.887], [-3.192, 5.55, 12.936], [-3.672, 0.328, 12.943], [-7.976, 5.731, 12.978], [-5.955, 2.923, 12.99], [-6.202, 0.286, 13.94], [-8.443, 3.041, 14.002], [-3.426, 2.959, 14.016], [-1.176, 0.239, 14.071], [-5.587, 5.636, 14.199], [-7.292, 1.609, 14.937], [-5.083, -1.116, 14.998], [-2.32, 1.623, 14.99], [-4.525, 4.35, 15.024], [-1.69, 7.002, 15.027], [-6.988, 4.299, 15.919], [-7.594, -1.066, 15.891], [-4.178, 7.0, 15.91], [-2.011, 4.318, 15.881], [-4.809, 1.609, 15.89], [-4.494, 4.301, 16.873], [-5.113, -1.066, 16.863], [-1.696, 6.993, 16.87], [-7.292, 1.601, 16.827], [-2.318, 1.627, 16.845], [-5.581, 5.654, 17.842], [-6.203, 0.273, 17.816], [-1.233, 0.28, 17.832], [-8.383, 2.963, 17.828], [-3.41, 2.968, 17.822], [-8.068, 5.653, 18.767], [-0.924, 2.964, 18.759], [-3.72, 0.277, 18.765], [-3.098, 5.653, 18.769], [-5.894, 2.959, 18.765], [-5.582, 5.654, 19.708], [-6.205, 0.276, 19.697], [-1.234, 0.281, 19.701], [-8.374, 2.957, 19.699], [-3.405, 2.963, 19.703], [-5.12, -1.071, 20.65], [-7.295, 1.621, 20.647], [-2.32, 1.626, 20.646], [-1.696, 7.001, 20.652], [-4.498, 4.31, 20.649]]}, "structure_relaxed_in_r2scan": {"lattice_angstrom": [[-1.553, 8.069, 0.0], [-7.765, -2.69, 0.0], [1.643, -3.645, 37.083]], "species": ["Gd", "Gd", "Gd", "Gd", "Gd", "B", "B", "B", "B", "B", "B", "B", "B", "B", "B", "Gd", "Gd", "Gd", "Gd", "Gd", "N", "N", "N", "N", "N", "N", "N", "N", "Al", "Al", "Al", "Al", "Al", "Al", "Al", "Al", "N", "N", "N", "N", "N", "N", "N", "N", "Al", "Al", "Al", "Al", "Al", "Al", "Al", "Al", "N", "N", "N", "N", "N", "N", "N", "N", "Al", "Al", "Al", "Al", "Al", "Al", "Al", "Al", "N", "N", "N", "N", "N", "N", "N", "N", "Al", "Al", "Al", "Al", "Al", "Al", "Al", "Al", "N", "N", "N", "N", "N", "N", "N", "N", "Al", "Al", "Al", "Al", "Al", "Al", "Al", "Al", "N", "N", "N", "N", "N", "N", "N", "N", "Al", "Al", "Al", "Al", "Al", "Al", "Al", "Al", "N", "N", "N", "N", "N", "N", "N", "N", "Al", "Al", "Al", "Al", "Al", "Al", "Al", "Al", "N", "N", "N", "N", "N", "N", "N", "N", "Al", "Al", "Al", "Al", "Al", "Al", "Al", "Al", "N", "N", "N", "N", "N", "N", "N", "N", "Al", "Al", "Al", "Al", "Al", "Al", "Al", "Al", "B", "B", "B", "B", "Gd", "Gd", "Gd", "Gd", "Gd", "B", "B", "B", "B", "B", "B", "B", "B", "B", "B", "Gd", "Gd", "Gd", "Gd", "Gd", "B", "B", "B", "B", "B", "B", "B", "B", "B", "B", "Gd", "Gd", "Gd", "Gd", "Gd", "B", "B", "B", "B", "B", "B", "B", "B", "B", "B"], "cartesian_positions_angstrom": [[-4.217, 2.563, -15.361], [-6.391, 5.237, -15.361], [-2.048, -0.133, -15.354], [-1.423, 5.238, -15.342], [-7.01, -0.151, -15.34], [-8.877, 5.234, -14.494], [-1.74, 2.555, -14.476], [-6.7, 2.54, -14.455], [-3.916, 5.256, -14.421], [-4.525, -0.141, -14.4], [-5.6, 1.22, -13.674], [-7.788, 3.905, -13.653], [-4.991, 6.594, -13.674], [-0.659, 1.211, -13.644], [-2.828, 3.906, -13.65], [-5.396, 3.871, -12.307], [-3.101, 1.279, -12.298], [-2.423, 6.58, -12.265], [-6.034, -1.618, -12.248], [-8.091, 1.096, -12.232], [-6.237, -0.065, -10.354], [-6.21, 5.355, -10.357], [-9.306, 5.324, -10.344], [-7.767, 2.603, -10.323], [-1.573, 2.703, -10.315], [-4.631, 2.724, -10.287], [-3.114, 5.46, -10.224], [-3.091, 0.085, -10.207], [-6.178, 1.748, -9.728], [-7.76, 4.411, -9.735], [-7.804, -0.944, -9.711], [-4.62, -0.891, -9.696], [-1.6, 4.492, -9.644], [-4.627, 4.536, -9.62], [-3.127, 7.237, -9.578], [-3.101, 1.871, -9.558], [-6.2, 1.778, -7.797], [-7.759, 4.467, -7.8], [-4.657, -0.903, -7.783], [-7.771, -0.909, -7.788], [-1.557, 4.48, -7.748], [-4.661, 4.492, -7.739], [-3.104, 7.19, -7.706], [-3.106, 1.816, -7.697], [-6.215, -0.009, -7.202], [-7.753, 2.68, -7.198], [-6.225, 5.379, -7.184], [-9.297, 5.377, -7.174], [-4.677, 2.696, -7.162], [-3.118, 0.007, -7.159], [-3.102, 5.385, -7.157], [-1.536, 2.692, -7.154], [-6.212, -0.002, -5.288], [-7.76, 2.688, -5.284], [-3.112, 0.0, -5.262], [-4.667, 2.693, -5.265], [-6.216, 5.381, -5.278], [0.009, -0.0, -5.272], [-1.545, 2.689, -5.26], [-3.105, 5.379, -5.261], [-7.759, -0.899, -4.681], [-1.548, 4.485, -4.683], [-4.664, -0.897, -4.683], [-6.214, 1.789, -4.685], [-7.762, 4.479, -4.684], [-3.105, 7.176, -4.685], [-3.108, 1.796, -4.684], [-4.662, 4.486, -4.682], [-7.765, -0.897, -2.781], [-1.553, 4.483, -2.781], [-4.659, -0.897, -2.781], [-6.212, 1.793, -2.781], [-7.765, 4.483, -2.781], [-3.106, 7.173, -2.781], [-3.106, 1.793, -2.781], [-4.659, 4.483, -2.781], [-6.212, 0.0, -2.193], [-7.765, 2.69, -2.193], [-3.106, 0.0, -2.193], [-4.659, 2.69, -2.193], [-6.212, 5.38, -2.193], [0.0, 0.0, -2.193], [-1.553, 2.69, -2.193], [-3.106, 5.38, -2.193], [-6.212, 0.0, -0.294], [-7.765, 2.69, -0.294], [-3.106, 0.0, -0.294], [-4.659, 2.69, -0.294], [-6.212, 5.38, -0.294], [0.0, 0.0, -0.294], [-1.553, 2.69, -0.294], [-3.106, 5.38, -0.294], [-7.765, -0.897, 0.294], [-1.553, 4.483, 0.294], [-4.659, -0.897, 0.294], [-6.212, 1.793, 0.294], [-7.765, 4.483, 0.294], [-3.106, 7.173, 0.294], [-3.106, 1.793, 0.294], [-4.659, 4.483, 0.294], [-7.765, -0.897, 2.193], [-1.553, 4.483, 2.193], [-4.659, -0.897, 2.193], [-6.212, 1.793, 2.193], [-7.765, 4.483, 2.193], [-3.106, 7.173, 2.193], [-3.106, 1.793, 2.193], [-4.659, 4.483, 2.193], [-6.212, 0.0, 2.781], [-7.765, 2.69, 2.781], [-3.106, 0.0, 2.781], [-4.659, 2.69, 2.781], [-6.212, 5.38, 2.781], [0.0, 0.0, 2.781], [-1.553, 2.69, 2.781], [-3.106, 5.38, 2.781], [-6.211, -0.011, 4.683], [-7.78, 2.692, 4.679], [-3.104, 0.01, 4.683], [-4.65, 2.701, 4.685], [-6.21, 5.375, 4.677], [-0.01, -0.007, 4.683], [-1.566, 2.699, 4.677], [-3.117, 5.39, 4.691], [-7.789, -0.9, 5.246], [-1.573, 4.487, 5.278], [-4.639, -0.906, 5.262], [-6.212, 1.801, 5.223], [-7.765, 4.49, 5.263], [-3.119, 7.177, 5.296], [-3.104, 1.795, 5.291], [-4.661, 4.493, 5.292], [-6.212, 1.796, 7.09], [-7.805, -0.901, 7.128], [-4.626, -0.912, 7.16], [-7.76, 4.491, 7.164], [-1.587, 4.493, 7.19], [-3.103, 1.801, 7.211], [-4.665, 4.5, 7.213], [-3.131, 7.186, 7.217], [-6.218, -0.013, 7.6], [-7.757, 2.677, 7.697], [-4.686, 2.685, 7.736], [-9.318, 5.385, 7.744], [-1.547, 2.707, 7.806], [-6.226, 5.385, 7.809], [-3.122, 5.407, 7.827], [-3.127, 0.022, 7.844], [-6.223, -0.062, 9.411], [-7.719, 2.622, 9.558], [-4.728, 2.675, 9.614], [-9.283, 5.367, 9.629], [-1.508, 2.736, 9.762], [-3.137, 5.448, 9.79], [-3.159, 0.071, 9.818], [-6.24, 5.37, 9.787], [-6.224, 1.618, 10.17], [-7.666, -0.908, 10.22], [-7.805, 4.338, 10.266], [-4.791, -0.84, 10.288], [-1.511, 4.594, 10.321], [-4.657, 4.42, 10.277], [-3.144, 1.949, 10.363], [-3.083, 7.311, 10.379], [-6.087, 0.274, 12.149], [-8.61, 3.417, 12.296], [-3.438, 2.867, 12.36], [-1.009, -0.21, 12.469], [-0.886, 2.894, 12.924], [-3.209, 5.442, 12.949], [-3.56, 0.289, 12.944], [-7.833, 5.789, 13.017], [-5.958, 2.918, 12.996], [-6.205, 0.324, 13.951], [-8.441, 3.08, 14.032], [-3.338, 2.862, 14.031], [-1.101, 0.199, 14.106], [-5.532, 5.595, 14.303], [-7.228, 1.59, 14.956], [-4.993, -1.192, 15.106], [-2.256, 1.575, 14.996], [-4.49, 4.346, 15.109], [-1.629, 6.996, 15.068], [-6.95, 4.233, 15.964], [-7.533, -1.077, 15.927], [-4.104, 6.988, 15.973], [-1.955, 4.285, 15.925], [-4.748, 1.575, 15.935], [-4.44, 4.28, 16.94], [-5.05, -1.078, 16.928], [-1.637, 6.965, 16.939], [-7.232, 1.57, 16.888], [-2.259, 1.592, 16.921], [-5.521, 5.613, 17.917], [-6.147, 0.246, 17.876], [-1.179, 0.271, 17.904], [-8.341, 2.953, 17.898], [-3.354, 2.933, 17.892], [-8.012, 5.631, 18.85], [-0.867, 2.937, 18.841], [-3.67, 0.243, 18.857], [-3.045, 5.625, 18.86], [-5.843, 2.938, 18.848], [-5.532, 5.619, 19.78], [-6.158, 0.256, 19.766], [-1.18, 0.268, 19.767], [-8.323, 2.943, 19.765], [-3.352, 2.928, 19.768], [-5.064, -1.106, 20.739], [-7.237, 1.585, 20.736], [-2.268, 1.606, 20.731], [-1.641, 6.974, 20.741], [-4.445, 4.285, 20.735]]}}], "notes_on_the_results": {"notes": ["the search could add or remove atoms at the chemical potentials given, as if from a reservoir, and the interface energy includes what that gained; had the two crystals been their only source, with pure elements left over, the same cells would give 1.98 J/m², or less if those elements reacted in turn"]}, "run_times": ["structure search with the learned potential PET-MAD, 4 runs (84 to 215 atoms): 608 to 754 s each on 16 vCPUs (AMD EPYC, Intel Xeon).", "r²SCAN relaxation in our DFT code, 2 runs (213 to 215 atoms): 605 to 770 s each on 16 vCPUs (AMD EPYC).", "r²SCAN single point in our DFT code, 2 runs (213 to 215 atoms): 574 to 820 s each on 16 vCPUs (AMD EPYC, Intel Xeon)."]}